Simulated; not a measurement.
{"material": "amorphous Ta₅₉Al₂₅Hf₁₆ oxide", "family": "amorphous high-κ oxides", "design": {"base": "Ta", "second": "Hf", "second_percent": 16, "third": "Al", "third_percent": 25, "fourth": null, "fourth_percent": 0, "nitrogen": 0}, "nominal_atomic_percent": {"Al": 7.89, "Hf": 5.05, "O": 68.45, "Ta": 18.61}, "method": "One cell of this glass, which learned potentials quenched from the melt and DFT then relaxed. One cell's values scatter about the glass's. Springs kept the hot anions from pairing. So fast a quench leaves more disorder than a real glass has, and the composition may really crystallise or unmix. VASP then calculated the cells in r²SCAN+rVV10 at one k-point, without spin. A cell counts as relaxed if no force is over 0.15 eV/Å. A learned potential proposes how the ions follow a strain or a field, and directions in which it slides are pinned. That can leave one cell's modulus a fifth too high. The moduli are Voigt's averages, an upper bound. Neighbours are counted within 1.32 times the cation's usual distance to its three nearest anions, and their means are over the cations. The mean bond length averages each kind of bond's median. The formation energy is from the elements' crystals and molecules, whose runs had their own cutoff and k-meshes, with no correction. The electrons' responses are plain r²SCAN's. The spectrum is of independent electrons on a finer mesh, with the empty bands raised by HSE06's shift. Tauc's line is fitted where α is 30,000 to 200,000 per cm, and no gap is given where it ends well below the cells' lowest transitions. The index is at 633 nm, from ε∞ in a finite field, with that spectrum's dispersion.", "check_against_measurements": {"summary": "Against measurements on dense films and bulk glasses of oxides and oxynitrides, this method's mean error, and its root-mean-square error in a change, were: density 1% low and 5% (45 cases); Young's modulus 18% low and 21% (29 cases); index 1% high and 3% (34 cases); dielectric constant κ 3% low and 37% (76 cases); Tauc gap 13% low and 23% (31 cases, and 1 with no value). Over amorphous materials of all sorts, they were 1% high and 2% for 50 bond lengths, and 1% high and 13% for 53 coordination numbers. No formation energy or thermal conductivity was compared.", "properties": {"density": {"bar": "met", "least_change_taken_as_resolved": "12%"}, "Young's modulus": {"bar": "missed, with an error in a change of 21% (23% among films), against a bar of 11% and 64% for predicting no change", "least_change_taken_as_resolved": "26%"}, "refractive index": {"bar": "missed, with an error in a change of 4.1% among films, against a bar of 3.5% and 19% for predicting no change", "least_change_taken_as_resolved": "7%"}, "dielectric constant κ": {"bar": "missed, with an error in a change of 37% (45% among films), against a bar of 15% and 90% for predicting no change", "least_change_taken_as_resolved": "57%"}, "Tauc gap": {"bar": "missed, with an error in a change of 23%, against a bar of 9% and 39% for predicting no change", "least_change_taken_as_resolved": "26%"}, "mean bond length": {"bar": "missed, with an error in a change of 2.7% among films, against a bar of 2% and 22% for predicting no change", "least_change_taken_as_resolved": "4%"}, "mean coordination number": {"bar": "missed, with an error in a change of 13% (15% among films), against a bar of 10% and 69% for predicting no change", "least_change_taken_as_resolved": "17%"}}}, "atoms_in_the_cell": {"Al": 7, "Hf": 5, "O": 68, "Ta": 19}, "density_g_per_cm3": 7.282, "youngs_modulus_gpa": 132.417, "mean_coordination": 5.581, "mean_bond_length_angstrom": 1.965, "formation_energy_ev_per_atom": -3.172, "bulk_modulus_gpa": 115.113, "shear_modulus_gpa": 50.607, "failures": [], "structure_from_the_learned_potential": {"cubic_cell_side_angstrom": 10.873, "positions_angstrom": {"Al": [[5.461, 2.486, 10.871], [1.861, 4.779, 9.389], [5.408, 6.768, 6.113], [7.532, 4.74, 0.747], [6.003, 3.636, 6.032], [10.256, 4.534, 3.041], [3.574, 1.614, 2.297]], "Hf": [[4.136, 8.702, 8.768], [0.817, 6.741, 4.601], [1.877, 4.356, 1.57], [4.951, 0.699, 4.52], [9.623, 2.254, 1.726]], "O": [[8.833, 9.819, 8.958], [6.595, 8.112, 6.056], [4.998, 6.854, 9.329], [8.742, 2.786, 5.889], [1.311, 0.748, 9.891], [3.936, 1.746, 0.557], [3.726, 4.763, 2.354], [9.658, 0.856, 0.311], [1.987, 2.46, 2.371], [5.112, 2.206, 3.01], [8.572, 6.245, 0.756], [9.091, 9.231, 6.11], [2.404, 8.167, 9.634], [2.345, 2.619, 8.06], [4.823, 0.882, 6.514], [1.64, 10.529, 5.133], [3.05, 9.758, 7.483], [4.268, 10.795, 2.47], [6.484, 4.435, 4.462], [9.805, 6.186, 3.486], [6.667, 1.684, 9.788], [4.473, 9.512, 10.654], [6.216, 5.792, 1.624], [6.821, 4.736, 9.854], [1.383, 2.763, 5.596], [7.766, 7.79, 3.43], [0.157, 7.506, 1.475], [8.173, 1.666, 3.211], [7.569, 0.343, 6.884], [8.341, 7.278, 7.945], [1.997, 3.425, 10.531], [3.241, 5.043, 8.268], [8.44, 4.068, 2.441], [4.546, 3.541, 9.785], [0.018, 8.774, 3.777], [4.04, 7.597, 6.83], [6.83, 10.484, 4.28], [5.404, 8.455, 2.492], [3.059, 1.324, 4.119], [3.524, 7.289, 1.44], [6.484, 2.821, 7.631], [0.606, 4.866, 8.182], [0.154, 10.578, 7.73], [4.289, 0.82, 9.035], [1.108, 5.207, 3.23], [4.504, 9.565, 4.868], [6.459, 2.082, 5.027], [6.049, 9.69, 8.267], [5.854, 5.302, 7.0], [1.611, 5.829, 10.811], [8.762, 4.468, 8.069], [2.556, 7.735, 4.289], [10.541, 2.855, 3.621], [1.03, 8.25, 6.261], [4.193, 3.598, 5.959], [10.227, 0.634, 5.077], [1.986, 5.513, 5.738], [6.418, 3.281, 1.236], [8.655, 3.35, 10.848], [9.383, 1.706, 8.744], [0.094, 0.59, 2.574], [5.221, 6.791, 4.371], [0.079, 9.46, 10.712], [10.744, 3.914, 1.392], [1.996, 9.54, 1.589], [10.238, 6.186, 6.039], [9.152, 9.216, 1.72], [10.611, 7.152, 9.167]], "Ta": [[1.126, 1.602, 4.17], [2.522, 3.984, 6.602], [10.301, 0.09, 9.598], [6.346, 8.684, 4.17], [0.881, 7.65, 10.498], [9.903, 5.925, 7.79], [8.347, 1.214, 5.285], [8.115, 2.991, 9.082], [2.935, 8.914, 5.769], [4.737, 6.31, 2.522], [7.854, 9.015, 7.561], [0.114, 9.626, 2.105], [3.869, 9.219, 1.468], [6.812, 3.11, 3.198], [5.234, 5.106, 8.86], [9.112, 7.325, 2.119], [5.881, 0.843, 8.001], [0.027, 9.875, 6.061], [2.773, 1.839, 9.679]]}}, "structure_relaxed_by_dft": {"cubic_cell_side_angstrom": 10.854, "positions_angstrom": {"Al": [[5.451, 2.462, 10.852], [1.855, 4.767, 9.372], [5.407, 6.753, 6.118], [7.52, 4.723, 0.746], [5.992, 3.638, 6.023], [10.233, 4.533, 3.031], [3.56, 1.611, 2.302]], "Hf": [[4.14, 8.701, 8.76], [0.812, 6.745, 4.563], [1.87, 4.349, 1.558], [4.939, 0.71, 4.522], [9.61, 2.25, 1.727]], "O": [[8.8, 9.816, 8.957], [6.588, 8.097, 6.066], [4.998, 6.844, 9.314], [8.724, 2.77, 5.893], [1.292, 0.746, 9.881], [3.926, 1.736, 0.566], [3.715, 4.743, 2.376], [9.645, 0.841, 0.322], [1.972, 2.453, 2.364], [5.101, 2.202, 3.009], [8.545, 6.234, 0.737], [9.059, 9.24, 6.097], [2.409, 8.164, 9.615], [2.354, 2.609, 8.038], [4.793, 0.913, 6.508], [1.654, 10.506, 5.122], [3.047, 9.746, 7.471], [4.243, 10.768, 2.486], [6.474, 4.441, 4.461], [9.774, 6.179, 3.479], [6.661, 1.674, 9.766], [4.494, 9.498, 10.64], [6.206, 5.756, 1.646], [6.808, 4.708, 9.85], [1.375, 2.768, 5.595], [7.771, 7.804, 3.442], [0.15, 7.49, 1.492], [8.157, 1.664, 3.205], [7.538, 0.335, 6.887], [8.346, 7.26, 7.94], [1.997, 3.416, 10.511], [3.24, 5.048, 8.258], [8.428, 4.068, 2.434], [4.536, 3.508, 9.76], [10.853, 8.779, 3.765], [4.033, 7.577, 6.822], [6.822, 10.484, 4.281], [5.385, 8.427, 2.502], [3.049, 1.335, 4.119], [3.527, 7.258, 1.409], [6.466, 2.821, 7.617], [0.634, 4.835, 8.125], [0.152, 10.534, 7.711], [4.28, 0.784, 9.039], [1.101, 5.206, 3.216], [4.506, 9.563, 4.877], [6.454, 2.089, 5.02], [6.037, 9.668, 8.252], [5.866, 5.295, 6.997], [1.617, 5.815, 10.797], [8.751, 4.466, 8.052], [2.565, 7.725, 4.245], [10.509, 2.864, 3.626], [1.039, 8.226, 6.239], [4.185, 3.619, 5.945], [10.218, 0.631, 5.054], [1.973, 5.525, 5.715], [6.415, 3.258, 1.228], [8.651, 3.339, 10.831], [9.387, 1.705, 8.727], [0.104, 0.606, 2.567], [5.216, 6.79, 4.385], [0.066, 9.43, 10.696], [10.727, 3.915, 1.383], [1.977, 9.494, 1.557], [10.222, 6.201, 6.015], [9.113, 9.208, 1.695], [10.633, 7.124, 9.136]], "Ta": [[1.118, 1.605, 4.165], [2.502, 3.997, 6.591], [10.276, 0.093, 9.571], [6.333, 8.676, 4.179], [0.893, 7.638, 10.493], [9.899, 5.917, 7.766], [8.331, 1.195, 5.274], [8.102, 2.989, 9.063], [2.937, 8.885, 5.763], [4.723, 6.296, 2.539], [7.835, 8.999, 7.553], [0.091, 9.628, 2.069], [3.861, 9.195, 1.463], [6.8, 3.113, 3.192], [5.221, 5.088, 8.844], [9.086, 7.312, 2.105], [5.869, 0.845, 7.989], [0.031, 9.848, 6.026], [2.771, 1.826, 9.66]]}}, "run_times": ["melt and quench on the learned potential PET-MAD-S 1.6 (with VASP's single points, to correct its pressure), 6 runs (98 to 99 atoms): 6,226 to 9,134 s each on 4 vCPUs (AMD EPYC).", "r²SCAN+rVV10 relaxation in VASP, 6 runs (98 to 99 atoms): 284 to 630 s each on 16 vCPUs (AMD EPYC, Intel Xeon).", "r²SCAN response to a field in VASP, 4 runs (98 to 99 atoms): 953 to 2,181 s each on 16 vCPUs (AMD EPYC, Intel Xeon).", "r²SCAN+rVV10 force constants in VASP, 4 runs (98 to 99 atoms): 556 to 843 s each on 16 vCPUs (AMD EPYC).", "r²SCAN+rVV10 elastic constants in VASP, 6 runs (98 to 99 atoms): 852 to 1,560 s each on 16 vCPUs (AMD EPYC, Intel Xeon).", "HSE06 levels in VASP, 4 runs (98 to 99 atoms): 124 to 283 s each on 16 vCPUs (AMD EPYC, Intel Xeon).", "r²SCAN optical spectrum in VASP, 4 runs (98 to 99 atoms): 366 to 959 s each on 16 vCPUs (AMD EPYC, Intel Xeon)."]}